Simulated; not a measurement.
{"formula": "Ca5MnBr12", "space_group": "C2/m", "property": "effective masses", "method": {"name": "r²SCAN+U+rVV10 without spin–orbit coupling or phonons, as the bare bands' conductivity masses, averaged over each edge's carriers at 300 K", "program": "The DFT code and BoltzTraP2 26.3.1"}, "notes": ["The layers lie in the ab plane.", "A carrier's mass is the harmonic mean over directions.", "The distance to the next band is the least at one k-point, among the states within 0.1 eV of the edge.", "A density-of-states mass is that of one band with both spins which would hold as many carriers.", "The moments are held in their order, which a real crystal may have lost at 300 K. Another order, even of nearly the same energy, can halve or double a heavy mass.", "Values are capped at 50 mₑ. A heavier mass is only rough, and the interpolation's noise can make it far too light.", "The calculated cell is nearly 3 copies of a smaller one. That folds the bands, so the next band can be the same one, brought from another wavevector.", "These masses can depend strongly on the U, and with the same U two codes differed by a quarter in one of our tests. Real carriers in such a crystal may hop as small polarons, which are left out.", "The remaining notes are on the crystal's structure and ground state.", "In our tests on five chlorides and bromides, the gap in r²SCAN with a U was up to 1.5 eV too narrow.", "r²SCAN+U+rVV10 can choose the wrong magnetic order, or give one to a crystal that really has none."], "caution": "Some of these results are doubtful; see the notes after them.", "values": {"electron_mass_mₑ": 2.7, "electron_masses_by_direction_mₑ": {"along a": 1.8, "along b": 1.8, "normal to the ab plane": "over 50"}, "electron_mass_within_layers_mₑ": 1.8, "electron_density_of_states_mass_mₑ": 4.2, "effective_density_of_conduction_states_at_300_K_per_cm3": 2.2e+20, "distance_to_the_next_conduction_band_of_its_spin_eV": 0.0, "distance_to_the_conduction_bottom_of_the_other_spin_eV": 0.2, "hole_mass_mₑ": 32, "hole_masses_by_direction_mₑ": {"at 3° from a": 24, "along b": 29, "at 3° from the normal to the ab plane": "over 50"}, "hole_mass_within_layers_mₑ": 26, "hole_density_of_states_mass_mₑ": 12, "effective_density_of_valence_states_at_300_K_per_cm3": 1e+21, "distance_to_the_next_valence_band_of_its_spin_eV": 0.0, "distance_to_the_valence_top_of_the_other_spin_eV": 0.23}, "structure": {"cell": {"a": 7.205, "b": 12.479, "c": 12.752, "beta": 79.15}, "sites": [["Ca", "2a", 0, 0, 0], ["Ca", "4g", 0, 0.3334, 0], ["Ca", "4h", 0, 0.1667, 0.5], ["Mn", "2d", 0, 0.5, 0.5], ["Br", "4i", 0.1448, 0, 0.6213], ["Br", "4i", 0.2904, 0, 0.1269], ["Br", "8j", 0.117, 0.3426, 0.6213], ["Br", "8j", 0.2086, 0.167, 0.873]], "relaxed_in": "r²SCAN+U+rVV10 (U = 1.7 eV on Mn)", "starting_structure": "a calculated one from the Alexandria database"}, "ground_state": {"method": "r²SCAN+U+rVV10", "program": "dft", "energy_above_hull_meV_per_atom": 8, "magnetic_order": "ferromagnetic", "kind_of_order_is_decided_in_this_method": false}, "notes_on_the_results": {"notes": ["Electrons: 1.83 mₑ along a, 1.84 along b and 280 normal to the ab plane, with a harmonic mean of 2.75. Within the layers the mass runs from 1.83 mₑ along a to 1.84 along b, with a harmonic mean of 1.84. Their density-of-states mass, that of one band with both spins which would hold as many carriers as all their valleys do, is 4.23 mₑ. At the edge's own wavevector, the next band of its spin lies 0.20 eV higher. Among the states within 0.1 eV of the edge, that vertical distance falls to zero. The other spin's edge lies about 0.20 eV higher.", "Holes: 23.9 mₑ at 3° from a, 28.9 along b and 54 at 3° from the normal to the ab plane, with a harmonic mean of 31.6. Within the layers the mass runs from 24.0 mₑ along a to 28.9 along b, with a harmonic mean of 26.2. Their density-of-states mass, that of one band with both spins which would hold as many carriers as all their valleys do, is 11.8 mₑ. At the edge's own wavevector, the next band of its spin lies 0.02 eV lower. Among the states within 0.1 eV of the edge, that vertical distance falls to zero. The other spin's edge lies about 0.23 eV lower.", "The remaining notes are on the crystal's structure and ground state.", "The magnetic order is undecided, since the lowest states are too close to rank with confidence. The spins lie 7.2 Å or more apart and hardly couple, so they would be paramagnetic at all but the lowest temperatures.", "The gap depends on the order: in r²SCAN+U+rVV10 and on the same k-points, another state, with opposed spins and no net moment, has a gap that is 0.10 eV wider."], "on_the_method": {"known_error": "We have no test on magnets or on bands as narrow as its holes', whose masses depend strongly on the functional and the U, and whose real carriers often hop as small polarons."}}, "run_times": {"this_property": ["r²SCAN+U+rVV10 single point with band energies, 5 runs (18 atoms, 108 k-points, spin-polarised): from 19 s (bands at 34 k-points) to 2.0 min (bands at 260 k-points) on 16 vCPUs, summing to 5.2 min.", "BoltzTraP2, band interpolation and Boltzmann transport (18 atoms, 10 bands, 499 irreducible k-points): 4 s on 4 vCPUs (AMD EPYC).", "Together these used 83 vCPU-minutes."]}}